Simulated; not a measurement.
{"formula": "YCo3B2", "space_group": "P6/mmm", "property": "the elastic constants, and the bulk, shear and Young's moduli, in a hybrid", "method": {"name": "small strains in a hybrid, starting from the crystal as relaxed in r²SCANh", "program": "dft", "run_in": "r²SCANh", "in_general": "The crystal is strained slightly along each independent direction, in the hybrid that relaxed it and its own magnetic order. Each cell's atoms are relaxed on a coarse k-mesh, and r²SCAN's change of stress on a fine one corrects for that, except in a magnetic or correlated insulator, or where a strain nearly closes r²SCAN's gap. The moduli are Hill's means at 0 K. The DFT code relaxes the crystal and each strained cell's atoms, and gives the stresses. Our own scripts combine them and fit the constants.", "caveats": ["Those differ slightly, which adds to the error of any difference between the runs, and can by itself fail a check."]}, "caution": "Some of these results are doubtful; see the notes after them.", "structure": {"cell": {"a": 5.054, "c": 2.934}, "sites": [["Y", "1a", 0, 0, 0], ["Co", "3g", 0.5, 0, 0.5], ["B", "2c", "1/3", "2/3", 0]], "relaxed_in": "r²SCANh", "starting_structure": "a measured one from the Crystallography Open Database"}, "values": {"bulk_modulus_in_GPa": 176, "shear_modulus_in_GPa": 135, "Young's_modulus_in_GPa": 323}, "notes_on_the_results": {"notes": ["The DFT code strained the relaxed crystal in r²SCANh. Its largest moment is 0.98 μB. Its stresses are corrected for a coarse k-mesh by runs of r²SCAN. r²SCAN has next to no gap there, so that correction is rough. With unscreened exchange a metal's shear constants may be further off. HSE06 is poor for d metals. In a magnetic alloy or element, r²SCANh has several states of the d orbitals, and one of lower symmetry may lie below this one. In our tests in HSE06 one did in four of eight such metals, by 0.04 to 0.21 eV per atom.", "Elastic constants in GPa (atoms relaxed under strains of about 2%, x along a and y in the plane of a and b, averaged over magnetic domains): C₁₁ = 364, C₁₂ = 82.3, C₁₃ = 94.9, C₃₃ = 316, C₄₄ = 140.", "A polycrystal, by Hill's mean: bulk modulus 176 GPa, shear modulus 135 GPa, Young's modulus 323 GPa, Poisson's ratio 0.19.", "With 72 k-points on the coarse mesh in place of 48, the bulk and shear moduli are 178 and 137 GPa, and single strains' stiffnesses move by up to 6%.", "Held at the hybrid's lattice and not its own, and with its atoms relaxed, r²SCAN gives a bulk modulus of 201 GPa and a shear modulus of 137 GPa."], "on_the_method": {"caveats": ["The DFT code strained the relaxed crystal in r²SCANh. Its largest moment is 0.98 μB. Its stresses are corrected for a coarse k-mesh by runs of r²SCAN.", "With 72 k-points on the coarse mesh in place of 48, the bulk and shear moduli are 178 and 137 GPa, and single strains' stiffnesses move by up to 6%.", "r²SCAN has next to no gap there, so that correction is rough. With unscreened exchange a metal's shear constants may be further off. HSE06 is poor for d metals. In a magnetic alloy or element, r²SCANh has several states of the d orbitals, and one of lower symmetry may lie below this one. In our tests in HSE06 one did in four of eight such metals, by 0.04 to 0.21 eV per atom."]}}, "run_times": {"this_calculation": ["r²SCAN relaxation in a fixed cell for the elastic constants, 14 runs (12 atoms, 1,680 k-points, spin-polarised): from 3.2 min (5 steps) to 18 min (6 steps) on 16 vCPUs, summing to 1.7 h.", "r²SCANh relaxation in a fixed cell for the elastic constants, 7 runs (12 atoms, 48 k-points, spin-polarised): from 8.5 min to 16 min (both of those: 5 steps) on 16 vCPUs, summing to 80 min.", "r²SCAN single point for the elastic constants, 26 runs (12 atoms, spin-polarised): from 10 s to 22 s (both of those: 48 k-points) on 4 vCPUs (AMD EPYC), summing to 6.8 min.", "r²SCAN single point for the elastic constants, 14 runs (12 atoms, 1,680 k-points, spin-polarised): 48 s to 3.3 min each on 16 vCPUs, summing to 22 min.", "r²SCANh single point for the elastic constants, 6 runs (12 atoms, 72 k-points, spin-polarised): 2.6 to 6.9 min each on 16 vCPUs, summing to 26 min.", "Together these used 61 vCPU-hours."]}}